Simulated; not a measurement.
{"formula": "CaTaO2N", "space_group": "Pmc2_1", "property": "Raman spectrum", "method": {"name": "harmonic modes at Γ, from force constants, Born charges and Raman tensors by perturbation theory in r²SCAN, with Placzek's formula for a powder's areas at 532 nm and 300 K, off resonance", "program": "The DFT code, with our own scripts for the modes, their symmetries and their areas", "known_error": "In our tests on 40 insulators, half of 110 measured Raman lines were met within 1.4%, and nine in ten within 7%; the line of largest area was the one that is measured strongest in 8 of 10 crystals (whose spectra we took from memory), and no efficiency was set against a measured one."}, "notes": ["Strongest means of largest area. Widths aren't calculated, and a narrow line may stand taller.", "Only a few kinds of bond are examined in naming a mode's motion, so it may also stretch others.", "Stability away from Γ wasn't calculated.", "The values leave out spin–orbit coupling.", "The remaining notes are on the crystal's structure and ground state.", "The gap in r²SCAN is typically 20 to 30% too narrow, by our tests."], "caution": "Some of these results are doubtful; see the notes after them.", "values": {"lines_allowed_by_symmetry": 57, "strongest_line_cm-1": 106, "strongest_line_percent_of_area": 22, "strongest_line_efficiency_1e-9_per_cm_per_sr": 2600, "total_efficiency_1e-9_per_cm_per_sr": 11000, "lines": [{"frequency_cm-1": 82, "symmetry": "B1", "area_percent_of_strongest": "<1", "kinetic_energy_and_motion": "Ta 96%"}, {"frequency_cm-1": 90, "symmetry": "A2", "area_percent_of_strongest": 1, "kinetic_energy_and_motion": "Ta 88%"}, {"frequency_cm-1": 102, "symmetry": "A2", "area_percent_of_strongest": 7, "kinetic_energy_and_motion": "Ta 97%"}, {"frequency_cm-1": 106, "symmetry": "A1", "area_percent_of_strongest": 100, "kinetic_energy_and_motion": "Ta 37%, Ca 36%, O 24%"}, {"frequency_cm-1": 121, "symmetry": "B2", "area_percent_of_strongest": 5, "kinetic_energy_and_motion": "Ta 41%, Ca 40%"}, {"frequency_cm-1": 134, "symmetry": "B1", "area_percent_of_strongest": 4, "kinetic_energy_and_motion": "O 68%, Ca 26%"}, {"frequency_cm-1": 137, "symmetry": "B2", "area_percent_of_strongest": 9, "kinetic_energy_and_motion": "O 46%, Ca 29%, Ta 18%"}, {"frequency_cm-1": 139, "symmetry": "A1", "area_percent_of_strongest": 47, "kinetic_energy_and_motion": "Ca 55%, O 29%"}, {"frequency_cm-1": 160, "symmetry": "A2", "area_percent_of_strongest": "<1", "kinetic_energy_and_motion": "Ca 88%"}, {"frequency_cm-1": 163, "symmetry": "A1", "area_percent_of_strongest": 4, "kinetic_energy_and_motion": "Ca 47%, O 26%, Ta 24%"}, {"frequency_cm-1": 165, "symmetry": "B1", "area_percent_of_strongest": 16, "kinetic_energy_and_motion": "Ta 59%, O 18%"}, {"frequency_cm-1": 167, "symmetry": "B2", "area_percent_of_strongest": 13, "kinetic_energy_and_motion": "Ca 65%, O 21%"}, {"frequency_cm-1": 176, "symmetry": "A2", "area_percent_of_strongest": "<1", "kinetic_energy_and_motion": "Ca 70%, O 26%"}, {"frequency_cm-1": 180, "symmetry": "A1", "area_percent_of_strongest": 96, "kinetic_energy_and_motion": "Ca 38%, O 23%, Ta 23%"}, {"frequency_cm-1": 200, "symmetry": "A1", "area_percent_of_strongest": 14, "kinetic_energy_and_motion": "Ta 74%"}, {"frequency_cm-1": 202, "symmetry": "B2", "area_percent_of_strongest": 13, "kinetic_energy_and_motion": "Ta 42%, O 30%, Ca 25%"}, {"frequency_cm-1": 210, "symmetry": "B2", "area_percent_of_strongest": "<1", "kinetic_energy_and_motion": "Ca 83%"}, {"frequency_cm-1": 221, "symmetry": "A1", "area_percent_of_strongest": 13, "kinetic_energy_and_motion": "Ca 58%, O 37%"}, {"frequency_cm-1": 222, "symmetry": "B1", "area_percent_of_strongest": 5, "kinetic_energy_and_motion": "Ca 60%, O 27%"}, {"frequency_cm-1": 225, "symmetry": "B1", "area_percent_of_strongest": 3, "kinetic_energy_and_motion": "Ca 49%, N 31%"}, {"frequency_cm-1": 227, "symmetry": "A2", "area_percent_of_strongest": "<1", "kinetic_energy_and_motion": "Ta 82%"}, {"frequency_cm-1": 234, "symmetry": "B2", "area_percent_of_strongest": 4, "kinetic_energy_and_motion": "Ca 68%, O 22%"}, {"frequency_cm-1": 237, "symmetry": "A1", "area_percent_of_strongest": 1, "kinetic_energy_and_motion": "Ca 54%, O 25%"}, {"frequency_cm-1": 244, "symmetry": "A2", "area_percent_of_strongest": "<1", "kinetic_energy_and_motion": "O 50%, Ca 26%, N 21%"}, {"frequency_cm-1": 244, "symmetry": "B1", "area_percent_of_strongest": 3, "kinetic_energy_and_motion": "N 47%, Ta 30%"}, {"frequency_cm-1": 256, "symmetry": "B2", "area_percent_of_strongest": 3, "kinetic_energy_and_motion": "Ta 48%, Ca 28%, O 22%"}, {"frequency_cm-1": 280, "symmetry": "B2", "area_percent_of_strongest": 2, "kinetic_energy_and_motion": "O 38%, Ta 28%, Ca 20%"}, {"frequency_cm-1": 282, "symmetry": "A1", "area_percent_of_strongest": 10, "kinetic_energy_and_motion": "O 50%, Ca 38%"}, {"frequency_cm-1": 291, "symmetry": "A1", "area_percent_of_strongest": 4, "kinetic_energy_and_motion": "N 49%, O 29%, Ca 18%"}, {"frequency_cm-1": 295, "symmetry": "B1", "area_percent_of_strongest": 2, "kinetic_energy_and_motion": "O 44%, N 22%, Ta 19%"}, {"frequency_cm-1": 307, "symmetry": "A1", "area_percent_of_strongest": 1, "kinetic_energy_and_motion": "O 71%, Ca 19%"}, {"frequency_cm-1": 323, "symmetry": "B2", "area_percent_of_strongest": 1, "kinetic_energy_and_motion": "O 72%, N 18%"}, {"frequency_cm-1": 323, "symmetry": "A2", "area_percent_of_strongest": "<1", "kinetic_energy_and_motion": "O 41%, N 38%"}, {"frequency_cm-1": 351, "symmetry": "A1", "area_percent_of_strongest": 7, "kinetic_energy_and_motion": "O 63%, N 15%"}, {"frequency_cm-1": 358, "symmetry": "B2", "area_percent_of_strongest": 1, "kinetic_energy_and_motion": "O 56%, N 24%, Ta 17%"}, {"frequency_cm-1": 362, "symmetry": "A2", "area_percent_of_strongest": "<1", "kinetic_energy_and_motion": "N 59%, O 36%"}, {"frequency_cm-1": 382, "symmetry": "B2", "area_percent_of_strongest": 2, "kinetic_energy_and_motion": "O 77%"}, {"frequency_cm-1": 388, "symmetry": "B1", "area_percent_of_strongest": 2, "kinetic_energy_and_motion": "N 57%, O 32%"}, {"frequency_cm-1": 400, "symmetry": "B2", "area_percent_of_strongest": 1, "kinetic_energy_and_motion": "O 74%, N 16%"}, {"frequency_cm-1": 413, "symmetry": "A1", "area_percent_of_strongest": "<1", "kinetic_energy_and_motion": "O 89%"}, {"frequency_cm-1": 460, "symmetry": "B2", "area_percent_of_strongest": "<1", "kinetic_energy_and_motion": "O 68%, N 30%"}, {"frequency_cm-1": 461, "symmetry": "A2", "area_percent_of_strongest": 1, "kinetic_energy_and_motion": "O 78%, N 21%; stretches Ta–O"}, {"frequency_cm-1": 469, "symmetry": "A1", "area_percent_of_strongest": 3, "kinetic_energy_and_motion": "O 80%"}, {"frequency_cm-1": 489, "symmetry": "A1", "area_percent_of_strongest": 2, "kinetic_energy_and_motion": "N 66%, O 31%"}, {"frequency_cm-1": 499, "symmetry": "B1", "area_percent_of_strongest": "<1", "kinetic_energy_and_motion": "O 86%; stretches Ta–O"}, {"frequency_cm-1": 501, "symmetry": "B2", "area_percent_of_strongest": 2, "kinetic_energy_and_motion": "O 73%, N 25%"}, {"frequency_cm-1": 516, "symmetry": "A2", "area_percent_of_strongest": 2, "kinetic_energy_and_motion": "O 73%, N 26%; stretches Ta–O"}, {"frequency_cm-1": 524, "symmetry": "A1", "area_percent_of_strongest": 12, "kinetic_energy_and_motion": "O 87%; stretches Ta–O"}, {"frequency_cm-1": 542, "symmetry": "A2", "area_percent_of_strongest": 1, "kinetic_energy_and_motion": "O 75%, N 25%; stretches Ta–O"}, {"frequency_cm-1": 559, "symmetry": "B2", "area_percent_of_strongest": "<1", "kinetic_energy_and_motion": "O 52%, N 48%; stretches Ta–O"}, {"frequency_cm-1": 568, "symmetry": "B1", "area_percent_of_strongest": "<1", "kinetic_energy_and_motion": "O 88%; stretches Ta–O"}, {"frequency_cm-1": 627, "symmetry": "A2", "area_percent_of_strongest": "<1", "kinetic_energy_and_motion": "O 81%, N 19%; stretches Ta–O"}, {"frequency_cm-1": 685, "symmetry": "B1", "area_percent_of_strongest": 5, "kinetic_energy_and_motion": "N 92%; stretches Ta–N"}, {"frequency_cm-1": 707, "symmetry": "A1", "area_percent_of_strongest": 15, "kinetic_energy_and_motion": "N 90%; stretches Ta–N"}, {"frequency_cm-1": 802, "symmetry": "B1", "area_percent_of_strongest": 5, "kinetic_energy_and_motion": "O 96%; stretches Ta–O"}, {"frequency_cm-1": 972, "symmetry": "B2", "area_percent_of_strongest": "<1", "kinetic_energy_and_motion": "N 86%; stretches Ta–N"}, {"frequency_cm-1": 972, "symmetry": "A2", "area_percent_of_strongest": "<1", "kinetic_energy_and_motion": "N 74%, O 26%; stretches Ta–N"}], "optical_modes_by_where_symmetry_allows_them": {"Raman": "13A2", "Raman and infrared": "16A1 + 12B1 + 16B2"}, "mean_electronic_permittivity": 6.09}, "structure": {"cell": {"a": 7.788, "b": 5.559, "c": 5.667}, "sites": [["Ca", "2a", 0, 0.2352, 0], ["Ca", "2b", 0.5, 0.2565, 0.0825], ["Ta", "4c", 0.2543, 0.2645, 0.5469], ["O", "2a", 0, 0.329, 0.5475], ["O", "2b", 0.5, 0.1531, 0.5026], ["O", "4c", 0.2034, 0.0378, 0.2348], ["N", "4c", 0.2953, 0.4643, 0.8154]], "relaxed_in": "r²SCAN", "starting_structure": "a calculated one from the Materials Project"}, "ground_state": {"method": "r²SCAN", "program": "dft", "energy_above_hull_meV_per_atom": 1, "magnetic_order": "none"}, "notes_on_the_results": {"notes": ["The line at 180 cm⁻¹ is 96% as strong as the strongest, so a small error could make them change places.", "In the vibration at 106 cm⁻¹, with the largest move of an atom taken as 0.1 Å, the first-order changes of length include −0.02 to +0.05 Å for Ta–N (1.91 to 2.02 Å long, and changing most at 2.02), −0.05 to +0.02 Å for Ta–O (2.01 to 2.21 Å long, and changing most at 2.03), −0.06 to +0.15 Å for Ca–O (2.32 to 2.75 Å long, and changing most at 2.66) and −0.04 to +0.01 Å for Ca–N (2.48 to 2.83 Å long, and changing most at 2.83).", "For the three strongest lines, the sites with at least 15% of the kinetic energy are: Ta (37%), Ca1 (34%) and O3 (17%) in the A1 line at 106 cm⁻¹; Ca2 (31%), Ta (23%) and N (16%) in the A1 line at 180 cm⁻¹; Ca1 (48%) and O3 (28%) in the A1 line at 139 cm⁻¹. An element's sites are numbered in the structure's order.", "With a least direct gap of only 2.06 eV in r²SCAN, the Raman strengths are rough, and in our test a gap of 1.2 eV gave ZnO the wrong strongest line. They grow fast as a gap narrows, so any error in the gap shows in them, and a laser of 2.33 eV that is near the real gap, or above it, gives other strengths, by resonance.", "Polar modes are given at their transverse frequencies, with only the Raman area that is scattered within about 15 cm⁻¹ of those. Their longitudinal and oblique waves scatter at other frequencies, up to 1009 cm⁻¹, and are left out of the lines, the total and the shares.", "The remaining notes are on the crystal's structure and ground state.", "Learned potentials relaxed some other structures of this formula and put them higher, and DFT didn't calculate them, so one may still be lower."]}, "run_times": {"this_property": ["r²SCAN DFPT Γ-point phonons, permittivity and Born charges with their ground state (20 atoms, 72 k-points, further k-points of its own for the field's response): 88 s on 16 vCPUs (Intel Xeon).", "r²SCAN DFPT Raman tensors and χ⁽²⁾ with their ground state (20 atoms, 48 k-points, 245-point k-mesh for the density and further k-points of its own for the field's response): 12 min on 16 vCPUs (Intel Xeon).", "Together these used 3.6 vCPU-hours."]}}